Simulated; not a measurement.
{"formula": "BaAgAl2", "space_group": "Cmcm", "property": "Bader charges", "method": {"name": "r²SCAN, with Bader's analysis of the density", "program": "our DFT code", "known_error": "In our tests on over 100 crystals, our DFT code's and VASP's mean charges of an element differed by 0.01 e in the median, and by about 0.3 e at most, in perchlorates, where our DFT code's match a calculation with all the electrons."}, "notes": ["A Bader charge is not an oxidation state: in a salt it's usually smaller, and in an alloy it also counts how the atoms share the space.", "Our own script averages the atoms' charges, and gives any maximum of the density on a bond between two like atoms of a non-metal or metalloid to those atoms.", "Electrons between the atoms, as in an electride, count as an atom's unless the density has a maximum there."], "structure": {"cell": {"a": 4.383, "b": 12.587, "c": 7.574}, "sites": [["Ba", "4c", 0, 0.0421, 0.25], ["Ag", "4c", 0, 0.7684, 0.25], ["Al", "8f", 0, 0.315, 0.0663]], "relaxed_in": "r²SCAN", "starting_structure": "a calculated one from the Alexandria database"}, "values": {"mean_charges_e": {"Ba": 1.19, "Ag": -2.08, "Al": 0.44}, "mean_basin_volumes_Å3": {"Ba": 30.2, "Ag": 31.1, "Al": 21.6}}, "ground_state": {"method": "r²SCAN", "program": "our DFT code", "energy_above_hull_meV_per_atom": 28, "magnetic_order": "none"}, "run_times": {"this_property": ["Our DFT code, r²SCAN single point with Bader charges (8 atoms, 432 k-points): 27 s on 4 vCPUs (AMD EPYC)."]}}